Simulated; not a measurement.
{"formula": "Rb3Bi3ZrS8", "space_group": "R-3m", "property": "orbital make-up of the electronic states", "method": {"name": "r²SCAN+rVV10, with Löwdin's projections of the states", "program": "our DFT code", "known_error": "In our tests on 61 crystals, our DFT code and VASP agreed within 0.05 eV on a centre and 1 point on a share nine times in ten, but another choice of orbitals often changes a share by 10 to 60% of itself, and typically moves a centre by 0.1 eV, or by 0.3 for an early metal's d and 0.7 for a metal's p."}, "notes": ["Our DFT code projects the states on free atoms' orbitals, made orthogonal by Löwdin's method, and our own script averages over energy, so counts and shares are approximate.", "A shell's centre is the mean energy of the middle 80% of its filled states, over all its element's atoms, and its marks are the means around their 10% and 90% points. Its count includes its share of the bonds, so a formally empty shell has one too.", "Energies are from the valence-band top, and states are counted down to −17 eV. A shell may have gaps between its marks, so its centre is a mean and needn't be a level. Weight in a distant band can pull a mark far out, and the centre too.", "The shares of the highest filled and the lowest empty state are means over any states that are degenerate with them. Those within 0.3 eV can differ, since a flatter band nearby can outweigh that state.", "The rest of the states lies in shells that aren't named, such as most elements' outer s, or in no orbital, as between the atoms. Most metals' empty p shells aren't projected on, so their neighbours' counts and shares take in part of that weight.", "These states are calculated without spin–orbit coupling, which would split Bi 6p and Rb 4p.", "The remaining notes are on the crystal's structure and ground state.", "Without spin–orbit coupling, the gap in r²SCAN+rVV10 of a compound of Pb, Bi or Po can be far wider than the real one, as it is in PbTe and Bi₂Te₃.", "With spin–orbit coupling a gap in r²SCAN+rVV10 is usually too narrow, so it needn't be nearer the real one than the gap without."], "structure": {"cell": {"a": 8.047, "c": 23.349}, "sites": [["Rb", "9d", 0.5, 0, 0.5], ["Bi", "9e", 0.5, 0, 0], ["Zr", "3a", 0, 0, 0], ["S", "6c", 0, 0, 0.2653], ["S", "18h", 0.1547, 0.8453, 0.0628]], "relaxed_in": "r²SCAN+rVV10", "starting_structure": "a calculated one from the Alexandria database"}, "values": {"filled_shells": {"Rb 4p": {"electrons_per_atom": 6.0, "centre_eV": -10.54, "lower_mark_eV": -10.9, "upper_mark_eV": -10.3}, "Bi 6s": {"electrons_per_atom": 2.0, "centre_eV": -9.64, "lower_mark_eV": -13.3, "upper_mark_eV": -2.3}, "Bi 6p": {"electrons_per_atom": 2.1, "centre_eV": null, "lower_mark_eV": null, "upper_mark_eV": -2.2}, "Zr 4d": {"electrons_per_atom": 2.5, "centre_eV": null, "lower_mark_eV": null, "upper_mark_eV": -1.0}, "S 3p": {"electrons_per_atom": 4.8, "centre_eV": -1.93, "lower_mark_eV": -3.9, "upper_mark_eV": -0.6}}, "shares_within_0.3_eV_of_the_valence_band_top_percent": {"S 3p": 82, "Bi 6s": 13, "Zr 4d": 2, "Bi 6p": 1, "the rest": 2}, "shares_within_0.3_eV_of_the_conduction_band_bottom_percent": {"Zr 4d": 55, "Bi 6p": 30, "S 3p": 5, "the rest": 10}, "shares_of_the_highest_filled_state_percent": {"S 3p": 85, "Bi 6s": 13, "the rest": 2}, "shares_of_the_lowest_empty_state_percent": {"Bi 6p": 65, "S 3p": 12, "the rest": 24}}, "ground_state": {"method": "r²SCAN+rVV10", "program": "our DFT code", "energy_above_hull_meV_per_atom": 4, "magnetic_order": "none"}, "notes_on_the_results": {"notes": ["Part of Bi 6p lies far down, among the s bands, which pull its lower mark down to −12.1 eV, and can pull its centre too, which comes out at −4.23 eV, so neither is given as a value.", "Part of Zr 4d lies far down, among the s bands, which pull its lower mark down to −9.8 eV, and can pull its centre too, which comes out at −2.94 eV, so neither is given as a value.", "The highest energy at which Rb 4p holds most of the states is −10.21 eV, and the next band begins 0.20 eV above that."]}, "run_times": {"this_property": ["Our DFT code, r²SCAN+rVV10 single point with density of states (15 atoms, 4×4×4 k-mesh, 9×9×9 k-mesh for the density of states): 16 s on 16 vCPUs (AMD EPYC)."]}}